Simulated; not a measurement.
{"formula": "Cs2CaI3Br", "space_group": "Immm", "property": "effective masses", "method": {"name": "r²SCAN+rVV10 without spin–orbit coupling or phonons, as the bare bands' conductivity masses, averaged over each edge's carriers at 300 K", "program": "The DFT code and BoltzTraP2 26.3.1", "known_error": "We have no test on bands as narrow as its holes', whose masses depend strongly on the functional, and whose real carriers often hop as small polarons, while in our tests the electrons' masses of 12 semiconductors were 8% off HSE06's."}, "notes": ["A carrier's mass is the harmonic mean over directions.", "The distance to the next band is the least at one k-point, among the states within 0.1 eV of the edge.", "Spin–orbit coupling on its heavy atoms can change the masses markedly.", "Values are capped at 50 mₑ. A heavier mass is only rough, and the interpolation's noise can make it far too light.", "Coordinates of k are in the reciprocal axes of the conventional cell.", "The remaining notes are on the crystal's structure and ground state.", "The gap of a halide in r²SCAN+rVV10 is typically 25 to 35% too narrow, by our tests.", "With spin–orbit coupling a gap in r²SCAN+rVV10 is usually too narrow, so it needn't be nearer the real one than the gap without."], "caution": "Some of these results are doubtful; see the notes after them.", "values": {"electron_mass_mₑ": 0.68, "electron_masses_by_direction_mₑ": {"along b": 0.45, "along a": 0.46, "along c": "over 50"}, "electron_density_of_states_mass_mₑ": 1.4, "effective_density_of_conduction_states_at_300_K_per_cm3": 4.3e+19, "conduction_bottom_at": "Γ", "distance_to_the_next_conduction_band_eV": 0.09, "hole_mass_mₑ": 3.5, "hole_masses_by_direction_mₑ": {"along b": 2.5, "along c": 2.7, "along a": 12}, "hole_density_of_states_mass_mₑ": 6.2, "effective_density_of_valence_states_at_300_K_per_cm3": 3.9e+20, "valence_top_at": "zone-boundary point k = (0.5, 0.5, 0)", "distance_to_the_next_valence_band_eV": 0.0}, "structure": {"cell": {"a": 5.637, "b": 6.036, "c": 19.187}, "sites": [["Cs", "4i", 0, 0, 0.3601], ["Ca", "2a", 0, 0, 0], ["I", "2d", 0.5, 0, 0.5], ["I", "4i", 0, 0, 0.1629], ["Br", "2b", 0, 0.5, 0.5]], "relaxed_in": "r²SCAN+rVV10", "starting_structure": "a calculated one from the Alexandria database"}, "ground_state": {"method": "r²SCAN+rVV10", "program": "dft", "energy_above_hull_meV_per_atom": 19, "magnetic_order": "none"}, "notes_on_the_results": {"notes": ["Electrons, whose edge lies at Γ: 0.45 mₑ along b, 0.46 along a and 130 along c, with a harmonic mean of 0.68. Their density-of-states mass, with all bands and valleys, is 1.44 mₑ. At the edge's own wavevector, the next band lies 0.11 eV higher. Among the states within 0.1 eV of the edge, that vertical distance falls to about 0.09 eV.", "With spin–orbit coupling the valence top is at Γ, so the holes' masses may differ from these."]}, "run_times": {"this_property": ["r²SCAN+rVV10 single point with band energies (7 atoms, 32 k-points, bands at 40 k-points): 19 s on 4 vCPUs (Intel Xeon).", "r²SCAN+rVV10 single point with band energies, 4 runs (7 atoms, 32 k-points): from 13 s (bands at 249 k-points) to 29 s (bands at 320 k-points) on 16 vCPUs, summing to 78 s.", "BoltzTraP2, band interpolation and Boltzmann transport (7 atoms, 9 bands, 501 irreducible k-points): 5 s on 4 vCPUs (AMD EPYC).", "Together these used 22 vCPU-minutes."]}}